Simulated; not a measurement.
{"formula": "Cu3NbO4", "space_group": "I-42m", "property": "lattice thermal conductivity", "of": {"temperature_K": 300}, "method": {"name": "harmonic phonons by finite displacements in r²SCAN", "program": "Our DFT code for the forces and phonopy 4.13 for the interpolation, with our own scripts for the force constants and sums", "known_error": "In our tests of r²SCAN, 11 of 136 crystals with a measured structure had an imaginary mode, and in 7 crystals whose lowest mode was at 20i to 73i cm⁻¹, VASP's lay within 9 cm⁻¹ of it."}, "notes": ["The electrons are smeared by 0.15 eV, which weakens any anomaly that comes from the Fermi surface.", "In a metal an imaginary mode can depend on the functional: in our test on a compound without moments, one of about 70i cm⁻¹ in r²SCAN was a real 75 in PBEsol.", "The k-points can move a metal's low modes far: in our tests a denser mesh raised one by half in one metal, and made a large imaginary one real in another.", "Wavevectors q are in the reciprocal axes of the conventional cell.", "The remaining notes are on the crystal's structure and ground state.", "r²SCAN binds monovalent Cu in oxides too weakly against divalent Cu and the metal, by about 0.1 eV for each Cu atom in our test against measurement. So it makes Cu₂O unstable against CuO and Cu, though the real one is stable.", "r²SCAN puts Cu's and Ag's filled d levels too high, so such a compound's gap is typically 0.8 to 1.5 eV too narrow, and can close."], "caution": "Some of these results are doubtful; see the notes after them.", "structure": {"cell": {"a": 4.65, "c": 9.142}, "sites": [["Cu", "2a", 0, 0, 0], ["Cu", "4d", 0, 0.5, 0.25], ["Nb", "2b", 0, 0, 0.5], ["O", "8i", 0.2347, 0.2347, 0.3816]], "relaxed_in": "r²SCAN", "starting_structure": "a calculated one from the Open Quantum Materials Database"}, "values": {"conductivity_W_per_m_K": null}, "ground_state": {"method": "r²SCAN", "program": "our DFT code", "energy_above_hull_meV_per_atom": 206, "magnetic_order": "none"}, "notes_on_the_results": {"notes": ["No conductivity was calculated, since the Boltzmann equation needs every phonon to be real.", "The imaginary modes weren't calculated again with more k-points, although too few can make one where the bands are steep.", "There are imaginary modes at 4 of the 4 wavevectors that were calculated. The lowest calculated mode is 78i cm⁻¹ at q = (1/2, 0, 1/2). It has 88% of its kinetic energy on Cu. Cu moves furthest. So the crystal, as calculated, would distort at 0 K, unless zero-point motion prevents it. Heat can make such a structure stable, which harmonic phonons can't show."]}, "run_times": {"this_property": ["Our DFT code, r²SCAN single point (8 atoms, 1,024 k-points): 28 s on 4 vCPUs (AMD EPYC).", "Our DFT code, r²SCAN single point, 34 runs: from 21 s (8 atoms, 1,024 k-points) to 66 s (16 atoms, 512 k-points) on 16 vCPUs (AMD EPYC), summing to 23 min.", "phonopy, phonon spectrum and thermal properties from given force constants (8 atoms): 2 s on 4 vCPUs (AMD EPYC).", "phonopy, phonon density of states from given force constants (8 atoms): 1 s on 4 vCPUs (AMD EPYC).", "Together these used 6.2 vCPU-hours."]}}